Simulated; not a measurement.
{"formula": "Mo0.103W0.897S2", "space_group": "R3m", "property": "random alloy", "of": {"alloy": "Mo1-xWxS2", "x": 0.897}, "method": {"name": "r²SCAN+rVV10 on a special quasirandom cell of 117 atoms, at 0 K and without the entropy of mixing; the gap is HSE06's without spin–orbit coupling, self-consistent on one k-point, plus what a dense mesh adds in the end members, and with degenerate band edges averaged", "program": "The DFT code, and icet 4.0 for the arrangement", "known_error": "In our tests on 150 semiconductors to which it gave 1 to 4 eV, HSE06 missed the measured gap by 0.3 eV on average, and was up to about 1 eV too narrow in ionic ones."}, "notes": ["A point with no name holds a band edge of an end member, and in the alloy may lie on a valley's slope.", "In our tests two codes' mixing energies differed by up to 1.3 meV per atom, which here would be 0.04 eV in the interaction parameter.", "The cell holds only 4 Mo atoms, so it is a rough stand-in for a random alloy, above all for the bowing.", "The distances are means over each shared site's 6 nearest atoms.", "The formation energy is relative to bcc W, bcc Mo and orthorhombic S₈.", "Our list of phases has no other structure of this formula, so none was compared.", "Coordinates of k are in the reciprocal axes of the conventional cell."], "structure": {"cell": {"a": 3.172, "c": 18.715}, "sites": [[{"Mo": 0.103, "W": 0.897}, "3a", 0, 0, 0], ["S", "3a", 0, 0, 0.2499], ["S", "3a", 0, 0, 0.4168]], "relaxed_in": "r²SCAN+rVV10", "starting_structure": "one between the relaxed MoS2 and WS2, both begun in the structure of MoS2, which is a measured one from the Crystallography Open Database"}, "values": {"band_gap_eV": 1.59, "band_gap_with_spin_orbit_eV": 1.47, "gap_type": "indirect", "valence_top_at": "zone-boundary point k = (0, 0, 1.5)", "conduction_bottom_at": "near k = (0.18, 0.18, 0)", "least_direct_gap_at_the_points_calculated_eV": 2.28, "gaps_to_the_conduction_edge_at_other_points_eV": {"near k = (0.33, 0.33, 0)": 1.6}, "bowing_at_this_x_eV": 0.03, "bowing_with_spin_orbit_eV": -0.06, "end_members_gaps_in_this_structure_eV": {"MoS2": 1.42, "WS2": 1.6}, "mixing_energy_meV_per_atom": -0.6, "interaction_parameter_eV_per_shared_site": -0.02, "formation_energy_eV_per_atom": -0.924, "density_g_per_cm3": 7.3, "volume_Å3_per_atom": 18.12, "volume_above_vegards_law_percent": 0.1, "mean_nearest_neighbour_distances_Å": {"Mo–S": 2.41, "W–S": 2.41}}, "ground_state": {"method": "r²SCAN+rVV10", "program": "dft", "energy_above_hull_meV_per_atom": 0}, "notes_on_the_results": {"notes": ["The gap with spin–orbit coupling is HSE06's, less the 0.12 eV that the coupling takes from r²SCAN+rVV10's gap in this cell.", "The bowing is of the gap from zone-boundary point k = (0, 0, 1.5) to near k = (0.18, 0.18, 0), which is 1.50 eV in MoS2 and 1.60 in WS2.", "The structure is the supercell's average, in MoS2's symmetry, and the atoms lie up to 0.01 Å from its sites. A learned potential took the relaxation's first steps, and DFT finished it."]}, "run_times": {"this_property": ["r²SCAN+rVV10 single point, 4 runs (3 atoms): from 3 s (196 k-points, spin-polarised) to 9 s (312 k-points) on 4 vCPUs (AMD EPYC), summing to 22 s.", "r²SCAN+rVV10 relaxation, 4 runs (3 atoms): from 4 s (196 k-points, 8 steps) to 9 s (196 k-points, 7 steps) on 4 vCPUs (AMD EPYC), summing to 24 s.", "r²SCAN+rVV10 relaxation (117 atoms, 2×2×2 k-mesh, 6 steps): 2.2 min on 16 vCPUs (AMD EPYC).", "r²SCAN+rVV10 single point with band energies, 6 runs (3 atoms): from 3 s (196 k-points, bands at 38 k-points) to 5 s (39 k-points, bands at 3 k-points) on 4 vCPUs (AMD EPYC), summing to 23 s.", "r²SCAN+rVV10 single point with band energies (117 atoms, 1 k-point, bands at 7 k-points): 72 s on 16 vCPUs (AMD EPYC).", "The learned potential PET-MAD, first guess at the structure, which DFT may not use (3 atoms): 16 s on 4 vCPUs (AMD EPYC).", "The learned potential PET-MAD, relaxations of the shaken end members, with the choice of their supercell (117 atoms): 47 s on 4 vCPUs (AMD EPYC).", "HSE06 single point with band energies, 4 runs (3 atoms, bands at 3 k-points): from 8 s to 14 s (both of those: 432 k-points) on 16 vCPUs (AMD EPYC), summing to 42 s.", "icet and the learned potential PET-MAD, search for a special quasirandom structure, and its relaxation to start DFT from (117 atoms): 52 s on 4 vCPUs (AMD EPYC).", "r²SCAN+rVV10+SOC single point with band energies, 2 runs (3 atoms, 39 k-points, bands at 3 k-points): 5 to 8 s each on 4 vCPUs (AMD EPYC).", "r²SCAN+rVV10+SOC single point with band energies (117 atoms, 1 k-point, bands at 2 k-points): 2.7 min on 16 vCPUs (AMD EPYC).", "HSE06 single point with unfolded bands (117 atoms, 1 k-point, bands at 3 k-points): 25 min on 32 vCPUs (Intel Xeon).", "Together these used 16 vCPU-hours.", "Its runs, timed or not, include those on its pure end members."]}}